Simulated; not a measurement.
{"material": "amorphous SiO₂/largely crystalline HfO₂ with an oxide layer of 50% Mo and 50% P", "family": "dipole layers between amorphous silica and largely crystalline hafnia", "design": {"dopant": "Mo", "codopant": "P", "share": 50}, "added_cations_1e14_per_cm2": {"Mo": 3.63, "P": 3.63}, "method": "Learned potentials made this structure. NEP89 quenched the two films, and PET-MAD relaxed them, and then, with every mass set to 25 u, melted the middle of the stack at 5000 K, held it at 3200 K for 4.5 ps, cooled it to 1400 K in 9 ps and then to 100 K, and relaxed it. r²SCAN at 500 eV (PAW, Γ point, dipole correction) then relaxed it for up to 12 steps, towards 0.12 eV/Å. Atoms tagged 0 stayed where the potentials put them, and those tagged 2 moved as one body. The undoped stacks' and crystalline oxides' values were calculated beforehand in the DFT code, with the same PAW files. A threshold shift is the vacuum step of a blank, which is the same stack with a layer of HfO₂, less this stack's. In trials with P alone, no chain of bonds joined the silica to the hafnia in 3 of 16 cells. The shift of such a cell is that of two separate faces with the oxide between them, and not of a bonded gate stack.", "check_against_measurements": "This method missed its check: for six elements, differences between mean shifts were 0.32 V off, where 0.25 was allowed and predicting no change gives 0.44. That supports a large change's direction, and not its size. The other quantities are unchecked. No measured shift was compared for Mo. No measured shift was compared for P.", "limits": "There is no silicon channel, gate metal or fixed charge, and the layer was put at the interface by hand. The potentials have no explicit long-range electrostatics. PET-MAD's energies favour large dipoles more than r²SCAN's do, so it probably exaggerates differences between layers. The slab's free faces can set its gap. The melt's height is fixed by an assumed volume for each oxide, which the added thickness mostly repeats.", "note": "This is one small glass. Its step scatters from glass to glass by 0.6 to 1.2 V, depending on the layer, so only the mean of many is a prediction. A state's shares are as the DFT code divides it among the atoms, and another division would give other shares.", "zero_of_the_shifts": "The blank only adds HfO₂ to HfO₂, which should shift nothing, yet its vacuum step lies 0.26 ± 0.05 V from that of the stack with no layer, for an unknown cause. So the zero of these shifts is unsure by about that much, and those from the blank were mostly more negative than the measured ones.", "threshold_shift_of_all_cells_V": {"mean": -0.335, "standard_error": 0.084, "cells": 124, "mean_from_the_stack_with_no_layer": -0.061}, "r2SCAN": {"vacuum_step_hafnia_less_silica_eV": -1.466, "slab_gap_eV": 1.865, "highest_filled_state_shares": {"O": 0.94, "Si": 0.0, "Hf": 0.05, "P": 0.0, "Mo": 0.0}, "lowest_empty_state_shares": {"O": 0.36, "Si": 0.0, "Hf": 0.05, "P": 0.0, "Mo": 0.59}, "threshold_shift_V": -0.533, "largest_force_left_eV_per_angstrom": 0.082, "dopants": {"Mo": {"effective_coordination_number": 4.29, "oxygen_bond_angstrom": 1.81, "share_of_its_oxygens_on_Si": 0.06, "share_of_its_oxygens_on_Hf": 0.72}, "P": {"effective_coordination_number": 3.9, "oxygen_bond_angstrom": 1.543, "share_of_its_oxygens_on_Si": 0.07, "share_of_its_oxygens_on_Hf": 0.73}}, "Si_O_Si_bridges": 47, "oxygens_on_one_Si": 2, "O_O_bonds": 0}, "HSE06_on_that_structure": {"vacuum_step_hafnia_less_silica_eV": -1.522, "slab_gap_eV": 2.874}, "structure_from_the_learned_potentials": {"cell_angstrom": [10.5, 10.5, 30.0], "elements": "O O O O Si O O Si O O O Si O O Si O O Si O O O O O O O O O O Si O Si O Si O O Si O Si O O O O Si O Si O O Si O O Si Si Si O O Si O O O O O Si Si O Si Si O Si Si Si O O O O O O O O O O O Hf Hf O Hf Hf O O O O O O O O O O O O O Hf O Hf O Hf O O O Hf O O O O Hf O O O O O Hf O Hf O Hf Hf Hf Hf Hf Hf Hf Hf O O O Hf Hf O O Hf O O O Hf O Hf O P O Mo O O O O O O O O O O O Mo O Mo O P Mo O O O O P O O O P", "tags": "101111010100111100110011010010011000100010010101010101110000000101001001112111112221212111222121222222121211122211112212112111112122122222221112111111111111111111111111111111", "positions_angstrom": [[1.287, 1.986, 9.634], [8.316, 8.392, 5.201], [4.821, 4.603, 12.299], [1.138, 0.474, 11.731], [1.386, 2.011, 11.262], [8.729, 4.754, 11.956], [6.318, 6.711, 5.023], [4.041, 1.272, 11.868], [1.421, 1.264, 5.277], [6.535, 0.72, 9.879], [6.534, 1.057, 5.702], [5.37, 5.598, 5.714], [4.926, 9.028, 9.931], [4.35, 5.15, 9.458], [8.55, 8.891, 11.254], [0.183, 2.941, 11.83], [9.181, 1.003, 5.343], [1.27, 0.757, 8.574], [7.752, 10.144, 11.928], [8.118, 2.204, 11.483], [0.269, 9.429, 5.478], [5.67, 9.144, 5.51], [8.114, 7.462, 11.9], [3.219, 7.417, 8.868], [2.613, 5.385, 7.318], [6.6, 5.665, 10.71], [7.86, 4.992, 7.879], [8.038, 2.604, 7.06], [5.007, 5.556, 10.921], [3.978, 0.631, 5.478], [2.709, 4.539, 5.934], [9.068, 6.18, 9.815], [3.677, 8.058, 10.302], [3.137, 3.019, 6.231], [5.168, 0.045, 7.775], [8.206, 8.943, 8.102], [1.056, 9.87, 9.341], [0.126, 0.5, 5.86], [1.202, 4.577, 5.341], [2.591, 0.856, 7.647], [2.867, 2.434, 11.824], [9.595, 8.329, 7.523], [6.825, 8.054, 5.784], [4.282, 6.944, 11.294], [2.78, 1.459, 6.146], [3.983, 0.801, 10.282], [8.992, 4.563, 5.539], [8.115, 6.034, 11.144], [10.44, 6.802, 5.549], [5.641, 1.483, 12.18], [10.389, 5.257, 6.022], [1.063, 9.564, 10.932], [3.793, 6.082, 8.158], [10.165, 8.911, 11.38], [9.378, 3.623, 9.647], [7.026, 1.02, 11.407], [3.939, 5.173, 5.046], [8.042, 10.459, 7.536], [7.034, 8.044, 7.413], [0.086, 0.824, 7.473], [4.993, 6.322, 7.115], [9.786, 8.22, 5.908], [7.77, 4.099, 6.529], [8.146, 8.91, 9.686], [9.235, 4.966, 8.748], [5.143, 0.04, 9.392], [6.305, 4.276, 5.871], [5.329, 0.082, 6.152], [9.218, 3.366, 11.25], [7.97, 1.132, 6.424], [10.423, 5.112, 7.656], [2.411, 8.681, 11.088], [4.808, 0.251, 21.221], [1.55, 8.899, 13.624], [5.792, 7.116, 24.923], [1.985, 5.549, 19.288], [2.544, 1.981, 19.288], [7.394, 0.108, 20.742], [4.059, 9.137, 15.086], [9.049, 0.749, 14.34], [8.555, 1.865, 23.161], [1.835, 8.862, 24.549], [4.421, 0.113, 23.45], [4.54, 3.341, 20.977], [9.668, 3.615, 23.45], [6.113, 1.121, 17.157], [5.833, 5.359, 22.967], [3.308, 3.93, 17.253], [1.872, 9.542, 16.159], [1.732, 3.72, 20.924], [8.234, 7.111, 24.975], [2.982, 0.112, 24.974], [3.306, 5.363, 23.162], [10.235, 1.526, 19.298], [0.541, 7.114, 24.921], [5.33, 1.536, 19.021], [5.792, 3.612, 24.925], [0.584, 8.861, 22.964], [2.982, 3.612, 24.977], [1.834, 5.362, 24.549], [8.233, 0.112, 24.973], [7.087, 8.861, 24.551], [7.86, 5.391, 17.366], [1.835, 1.86, 24.549], [1.358, 1.121, 14.663], [0.583, 5.363, 22.963], [7.792, 0.232, 18.177], [0.641, 8.815, 20.84], [1.892, 7.17, 21.179], [3.305, 1.864, 23.161], [8.557, 8.862, 23.16], [8.554, 5.363, 23.159], [7.748, 4.118, 15.801], [4.838, 7.813, 17.08], [1.788, 8.573, 18.955], [7.465, 2.326, 16.529], [8.233, 3.614, 24.977], [5.833, 1.854, 22.967], [0.587, 5.515, 20.8], [0.582, 1.854, 22.965], [3.251, 3.928, 19.441], [10.258, 0.412, 16.877], [7.085, 1.861, 24.551], [0.448, 8.971, 17.415], [6.097, 2.092, 20.875], [3.287, 7.179, 19.738], [1.02, 1.783, 20.845], [6.202, 6.467, 17.999], [4.42, 3.614, 23.453], [5.898, 8.727, 20.835], [2.982, 7.112, 24.975], [5.833, 8.86, 22.967], [2.046, 10.485, 20.82], [9.671, 0.113, 23.448], [7.085, 5.362, 24.551], [3.305, 8.862, 23.16], [0.542, 3.614, 24.919], [4.42, 7.114, 23.45], [5.792, 0.114, 24.923], [0.541, 0.113, 24.921], [9.982, 0.112, 21.343], [3.651, 0.267, 19.493], [9.797, 9.327, 19.191], [9.671, 7.113, 23.448], [10.215, 7.014, 17.678], [4.421, 3.756, 16.24], [6.139, 9.873, 16.142], [8.83, 0.387, 19.574], [4.563, 5.685, 19.047], [8.938, 5.763, 15.075], [9.742, 3.237, 21.35], [9.912, 7.18, 21.272], [7.268, 3.896, 21.242], [9.806, 8.447, 15.678], [6.792, 7.523, 19.559], [4.768, 2.271, 16.125], [5.666, 4.577, 16.67], [3.519, 0.29, 13.076], [7.981, 2.412, 19.649], [8.967, 7.016, 16.344], [5.36, 6.375, 14.088], [10.165, 1.428, 15.392], [9.708, 3.148, 15.586], [8.542, 3.678, 20.429], [2.437, 10.021, 14.462], [4.427, 8.891, 19.487], [7.438, 7.76, 16.804], [6.534, 4.108, 14.132], [4.148, 10.294, 17.389], [4.785, 9.2, 16.445], [4.09, 4.235, 14.747], [9.221, 4.84, 19.722], [4.584, 7.284, 21.346], [5.269, 4.946, 13.799]]}, "structure_after_r2SCAN": {"cell_angstrom": [10.5, 10.5, 30.0], "elements": "O O O O Si O O Si O O O Si O O Si O O Si O O O O O O O O O O Si O Si O Si O O Si O Si O O O O Si O Si O O Si O O Si Si Si O O Si O O O O O Si Si O Si Si O Si Si Si O O O O O O O O O O O Hf Hf O Hf Hf O O O O O O O O O O O O O Hf O Hf O Hf O O O Hf O O O O Hf O O O O O Hf O Hf O Hf Hf Hf Hf Hf Hf Hf Hf O O O Hf Hf O O Hf O O O Hf O Hf O P O Mo O O O O O O O O O O O Mo O Mo O P Mo O O O O P O O O P", "tags": "101111010100111100110011010010011000100010010101010101110000000101001001112111112221212111222121222222121211122211112212112111112122122222221112111111111111111111111111111111", "positions_angstrom": [[1.286, 1.989, 9.628], [8.316, 8.392, 5.201], [4.929, 4.549, 12.144], [1.168, 0.468, 11.703], [1.399, 2.011, 11.251], [8.738, 4.759, 11.92], [6.318, 6.711, 5.023], [4.084, 1.324, 11.784], [1.421, 1.264, 5.277], [6.568, 0.73, 9.854], [6.534, 1.057, 5.702], [5.37, 5.598, 5.714], [4.926, 9.072, 9.96], [4.367, 5.135, 9.416], [8.553, 8.897, 11.249], [0.197, 2.939, 11.826], [9.181, 1.003, 5.343], [1.27, 0.757, 8.574], [7.738, 10.143, 11.91], [8.155, 2.197, 11.464], [0.269, 9.429, 5.478], [5.67, 9.144, 5.51], [8.147, 7.464, 11.903], [3.249, 7.43, 8.854], [2.613, 5.385, 7.318], [6.652, 5.73, 10.612], [7.86, 4.992, 7.879], [8.038, 2.604, 7.06], [5.067, 5.574, 10.832], [3.978, 0.631, 5.478], [2.709, 4.539, 5.934], [9.123, 6.192, 9.803], [3.699, 8.067, 10.286], [3.137, 3.019, 6.231], [5.168, 0.045, 7.775], [8.206, 8.943, 8.102], [1.062, 9.864, 9.323], [0.126, 0.5, 5.86], [1.202, 4.577, 5.341], [2.591, 0.856, 7.647], [2.879, 2.447, 11.81], [9.595, 8.329, 7.523], [6.825, 8.054, 5.784], [4.318, 6.936, 11.253], [2.78, 1.459, 6.146], [4.013, 0.885, 10.203], [8.992, 4.563, 5.539], [8.154, 6.056, 11.115], [10.44, 6.802, 5.549], [5.673, 1.537, 12.129], [10.389, 5.257, 6.022], [1.071, 9.556, 10.91], [3.793, 6.082, 8.158], [10.169, 8.928, 11.37], [9.386, 3.621, 9.633], [7.051, 1.03, 11.38], [3.939, 5.173, 5.046], [8.042, 10.459, 7.536], [7.034, 8.044, 7.413], [0.086, 0.824, 7.473], [4.993, 6.322, 7.115], [9.786, 8.22, 5.908], [7.77, 4.099, 6.529], [8.145, 8.901, 9.685], [9.235, 4.966, 8.748], [5.169, 0.064, 9.378], [6.305, 4.276, 5.871], [5.329, 0.082, 6.152], [9.238, 3.368, 11.231], [7.97, 1.132, 6.424], [10.423, 5.112, 7.656], [2.413, 8.662, 11.054], [5.082, 0.294, 20.874], [1.645, 8.819, 13.51], [6.079, 7.158, 24.569], [2.247, 5.583, 18.948], [2.808, 2.02, 18.977], [7.682, 0.212, 20.447], [4.21, 9.028, 14.827], [9.246, 0.706, 14.016], [8.842, 1.906, 22.807], [2.122, 8.903, 24.196], [4.708, 0.155, 23.096], [4.828, 3.36, 20.647], [9.955, 3.657, 23.096], [6.367, 1.055, 16.809], [6.12, 5.401, 22.613], [3.547, 3.904, 17.001], [2.077, 9.589, 16.012], [2.002, 3.763, 20.603], [8.521, 7.153, 24.622], [3.269, 0.154, 24.62], [3.593, 5.405, 22.808], [10.516, 1.546, 18.934], [0.828, 7.156, 24.568], [5.61, 1.542, 18.666], [6.079, 3.654, 24.571], [0.871, 8.903, 22.611], [3.27, 3.654, 24.624], [2.121, 5.404, 24.196], [8.52, 0.154, 24.62], [7.374, 8.903, 24.197], [8.122, 5.336, 17.073], [2.122, 1.902, 24.196], [1.515, 1.075, 14.465], [0.87, 5.405, 22.61], [8.002, 0.202, 17.881], [0.91, 8.85, 20.497], [2.175, 7.2, 20.85], [3.592, 1.906, 22.807], [8.844, 8.904, 22.807], [8.841, 5.405, 22.806], [7.992, 4.073, 15.51], [5.054, 7.785, 16.823], [1.995, 8.546, 18.628], [7.724, 2.243, 16.173], [8.52, 3.656, 24.623], [6.12, 1.896, 22.614], [0.865, 5.561, 20.452], [0.869, 1.895, 22.612], [3.515, 3.958, 19.151], [10.38, 0.347, 16.585], [7.372, 1.902, 24.198], [0.596, 8.913, 17.141], [6.381, 2.106, 20.526], [3.55, 7.204, 19.393], [1.286, 1.819, 20.494], [6.472, 6.436, 17.689], [4.707, 3.656, 23.1], [6.146, 8.758, 20.486], [3.27, 7.154, 24.621], [6.12, 8.902, 22.613], [2.308, 10.51, 20.46], [9.958, 0.155, 23.094], [7.372, 5.404, 24.198], [3.592, 8.904, 22.806], [0.829, 3.656, 24.566], [4.707, 7.156, 23.097], [6.08, 0.155, 24.569], [0.828, 0.155, 24.568], [10.258, 0.161, 20.988], [3.909, 0.31, 19.152], [10.009, 9.331, 18.891], [9.958, 7.155, 23.094], [10.375, 6.976, 17.372], [4.659, 3.711, 16.001], [6.349, 9.803, 15.774], [9.089, 0.436, 19.241], [4.83, 5.69, 18.741], [9.148, 5.693, 14.733], [10.023, 3.241, 20.983], [10.191, 7.22, 20.92], [7.559, 3.894, 20.924], [10.038, 8.406, 15.366], [7.041, 7.571, 19.191], [4.982, 2.23, 15.832], [5.922, 4.497, 16.434], [3.606, 0.249, 12.916], [8.263, 2.466, 19.259], [9.176, 6.962, 15.982], [5.672, 6.312, 13.856], [10.305, 1.39, 15.121], [9.924, 3.137, 15.274], [8.817, 3.704, 20.086], [2.576, 9.951, 14.29], [4.66, 8.931, 19.171], [7.606, 7.658, 16.368], [6.702, 3.995, 13.896], [4.398, 10.273, 17.063], [5.004, 9.15, 16.14], [4.285, 4.253, 14.551], [9.476, 4.887, 19.406], [4.872, 7.309, 20.993], [5.473, 4.887, 13.599]]}, "run_times": ["melt and quench of 2 cells with the learned potential PET-MAD, 64 runs (174 atoms): 2,265 to 5,448 s each on 4 vCPUs (AMD EPYC, Intel Xeon).", "r²SCAN relaxation, 127 runs (174 atoms): 117 to 1,138 s each on 16 vCPUs (AMD EPYC, Intel Xeon).", "HSE06 single point, 4 runs (174 atoms): 547 to 857 s each on 16 vCPUs (AMD EPYC)."]}